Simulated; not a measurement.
{"formula": "BaPt4Si4", "space_group": "I4/m", "property": "optical response and colour of a metal", "method": {"name": "r²SCAN", "program": "dft", "known_error": "In our tests on 21 metals, its reflectance near 633 nm missed the measured one by 4 percentage points in the median, but by 19 to 28 in copper, TiN and AuAl₂, and in an earlier test by 38 in VN."}, "notes": ["The spectrum is that of independent particles, without local fields or spin–orbit coupling. The free electrons' damping isn't calculated, but taken as 0.1 eV. The transitions between bands are smeared by 0.1 eV, and their lifetimes, which would smooth peaks and dips, are left out.", "A reflectance is a flat surface's at normal incidence, and the colour is that of its mirror reflection in daylight. They and ε are means over polarisations. The film is free-standing and has that mean ε, and the sunlight is AM1.5G. The sphere is far smaller than the wavelength, and a value for a range is a mean over photon energy.", "The lowest plasmon is taken as the first energy at which ε₁ rises through zero with an ε₂ under 2, or under 5 if that zero is sharp. The strongest peak of energy loss can lie far higher. Over 8 eV ε₁ often grazes zero, so the plasmon can be many eV wide, and another zero could have counted. Its energy hasn't been tested against measurement."], "values": {"unscreened_plasma_energy_of_free_electrons_eV": 2.54, "least_unscreened_plasma_energy_over_polarisations_eV": 2.47, "polarisation_of_plasmon_and_onset": "none, as they are those of the mean ε", "lowest_plasmon_eV": 13.86, "interband_onset_eV": null, "reflectance_percent": {"450 nm": 49, "550 nm": 42, "633 nm": 40, "650 nm": 39}, "permittivity_at_633_nm": {"ε1": 13, "ε2": 11}, "interband_ε2": {"0.5 eV": 21, "0.75 eV": 17, "1 eV": 13, "1.25 eV": 10, "1.5 eV": 11, "2 eV": 11, "3 eV": 17, "5 eV": 7.9}, "colour_CIELAB": {"L*": 71, "a*": -1, "b*": -7, "C*": 7}, "sunlight_absorbed_by_an_opaque_piece_percent": 57, "daylight_through_a_10_nm_film_percent": 30, "width_of_hyperbolic_range_eV": 0.0, "absorption_of_a_small_sphere_in_water_um2_per_um3": {"400 to 700 nm": 8.6, "700 to 1350 nm": 5.1}, "mean_interband_ε2_from_800_to_2500_nm": 14}, "structure": {"cell": {"a": 8.508, "c": 4.6}, "sites": [["Ba", "2a", 0, 0, 0], ["Pt", "8h", 0.1871, 0.3375, 0], ["Si", "8h", 0.1203, 0.6114, 0]], "relaxed_in": "r²SCAN", "starting_structure": "a calculated one, made by putting other elements into a structure from the Materials Project or the Crystallography Open Database and relaxing it with the learned potential PET-OMat"}, "ground_state": {"method": "r²SCAN", "program": "dft", "energy_above_hull_meV_per_atom": 5, "magnetic_order": "none"}, "notes_on_the_results": {"notes": ["The free electrons' plasma energy is 2.54 eV (2.5 across c and 2.7 along c). The mean ε₁ first rises through zero at 0.58 eV, but with an ε₂ of 23 that is too damped to count as a plasmon. The lowest zero that is sharp, or has little loss, is the plasmon at 13.86 eV.", "Up to 8 eV, the mean ε₂ of the transitions between bands has a local peak of 20 at 2.8 eV. It is already over 1 at 0.3 eV, the lowest energy that is looked at, so no onset is given. A clear window, in which it stays under 1 just above the plasmon, is looked for only where the plasmon lies under 5 eV.", "At 633 nm, depending on the polarisation, it reflects 38% across c and 42% along c, a contrast of 4 points.", "The absorption of a small sphere of it in water has no strong, clear peak between 0.5 and 5 eV, but rises to 58 μm² per μm³ by 5 eV. The sphere's plasmon needs ε₁ near −3.5 and a small ε₂.", "From 6.51 eV to 8 eV, the highest that is looked at, ε₁ is negative for one polarisation and positive for another, and that is the widest of several such stretches. But to count as hyperbolic it has to be larger in size than ε₂ in both, and no such range is 0.05 eV wide. Within that stretch it comes nearest at 7.08 eV, where ε is 1.2 + 5.7i across c and −1.3 + 6.6i along c.", "The remaining notes are on the crystal's structure and ground state.", "The crystal's relaxation began in space group I4 with 9 atoms in the primitive cell, and ended within 0.03 Å of the higher symmetry of space group I4/m."]}, "run_times": {"this_property": ["r²SCAN single point with independent-particle optics (9 atoms, 375 k-points, 124 bands, k·p interpolation between the k-points): 76 s on 4 vCPUs (AMD EPYC)."]}}